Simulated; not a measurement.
{"formula": "YOF", "space_group": "R-3m", "property": "dielectric response", "method": {"name": "r²SCAN perturbation theory, at 0 K", "program": "dft", "known_error": "In our tests against measurements, in r²SCAN, electronic permittivities of main-group and closed-shell compounds were typically 4% too high (65 crystals), and static ones under 20 were 4% off (85, mostly measured at room temperature)."}, "notes": ["The indices and the reflectance, at normal incidence, hold well below the gap and above the vibrations, and the polarisability is by Clausius and Mossotti's relation. A single permittivity is a mean over directions, and the single index and the reflectance follow from the mean electronic permittivity. The principal indices are listed lowest first, and the birefringence is their spread.", "Tensors have x along a and y in the plane of a and b, and a Born tensor is that of the atom at its site's listed position, with a row for each direction of the field.", "The listed frequencies are harmonic, at Γ and transverse, with each degenerate set given once. Stability away from Γ wasn't calculated.", "The remaining notes are on the crystal's structure and ground state.", "The gap in r²SCAN is typically 20 to 30% too narrow, by our tests."], "structure": {"cell": {"a": 3.797, "c": 18.904}, "sites": [["Y", "6c", 0, 0, 0.2415], ["O", "6c", 0, 0, 0.1213], ["F", "6c", 0, 0, 0.3695]], "relaxed_in": "r²SCAN", "starting_structure": "a measured one from the Crystallography Open Database"}, "values": {"static_permittivity": 12.3, "electronic_permittivity": 3.24, "ionic_permittivity": 9.04, "refractive_index": 1.8, "principal_refractive_indices": [1.756, 1.82, 1.82], "birefringence": 0.064, "reflectance_below_the_gap": 0.081, "electronic_polarisability_Å3_per_formula_unit": 4.01, "static_permittivity_tensor": [[12.5, 0, 0], [0, 12.5, 0], [0, 0, 11.7]], "electronic_permittivity_tensor": [[3.31, 0, 0], [0, 3.31, 0], [0, 0, 3.09]], "born_charges_e": [{"site": "Y", "mean": 3.67, "tensor": [[3.75, 0, 0], [0, 3.75, 0], [0, 0, 3.52]]}, {"site": "O", "mean": -2.24, "tensor": [[-2.41, 0, 0], [0, -2.41, 0], [0, 0, -1.88]]}, {"site": "F", "mean": -1.44, "tensor": [[-1.33, 0, 0], [0, -1.33, 0], [0, 0, -1.65]]}], "infrared_active_frequencies_cm-1": [231, 247, 413, 484], "permittivity_that_each_adds": [4.58, 2.68, 1.58, 0.2], "other_optical_frequencies_cm-1": [137, 237, 309, 360, 462, 475], "highest_polar_longitudinal_frequency_cm-1": 601}, "measured": ["Measured on YOF (orthorhombic): refractive index 1.76 (at 589 nm)."], "ground_state": {"method": "r²SCAN", "program": "dft", "energy_above_hull_meV_per_atom": 0, "magnetic_order": "none"}, "notes_on_the_results": {"notes": ["Of the 9.04 that the ions add to the mean permittivity, 4.58 comes from the vibration at 231 cm⁻¹ (kinetic energy 76% F and 22% Y), 2.68 from that at 247 cm⁻¹ (68% F and 25% Y) and 1.58 from that at 413 cm⁻¹ (85% O). The polar vibrations' mean frequency, weighted by what each adds and taken over inverse squares, is 254 cm⁻¹.", "The lowest optical vibration's kinetic energy is 95% Y, and the highest one's 80% O and 17% F.", "The structure's symmetry forbids piezoelectricity."]}, "run_times": {"this_property": ["r²SCAN DFPT Γ-point phonons, permittivity and Born charges with their ground state (6 atoms, 108 k-points): 44 s on 4 vCPUs (AMD EPYC)."]}}